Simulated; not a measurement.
{"formula": "C18H16N2", "space_group": "P-1", "property": "refractive index and optical absorption", "method": {"name": "r²SCAN+rVV10 by independent particles, moved to HSE06's gap, without excitons, local fields, phonons or spin–orbit coupling", "program": "dft", "known_error": "In our tests on three crystals of molecules or rare-gas atoms the refractive index was 6 to 9% too high, partly because their relaxed cells are denser than the measured ones."}, "notes": ["Local fields, which are strong in a molecule or a molecular ion, would lower the index most along its bonds, and can halve the birefringence.", "The onsets rest on HSE06's gap, which is too narrow in such crystals, and leave out excitons, which lower a real edge and so take back much of that error, or reverse it. In our two tests, that gap lay 0.3 and 0.4 eV above the measured edge of absorption.", "Coordinates of k are in the reciprocal axes of the conventional cell.", "The remaining notes are on the crystal's structure and ground state.", "In a crystal of molecules, the gap in r²SCAN+rVV10 was typically 35 to 45% narrower than by G₀W₀ in our tests."], "values": {"refractive_index_at_long_wavelengths": 1.94, "electronic_permittivity": 3.78, "refractive_index_at_589_nm": 2.09, "refractive_index_at_589_nm_by_polarisation": {"at 49° from a": 1.57, "at 20° from b": 2.13, "at 22° from c": 2.47}, "birefringence_at_long_wavelengths": 0.67, "birefringence_at_589_nm": 0.905, "abbe_number": 6.4, "onset_of_direct_absorption_at_1_per_μm_eV": 3.09, "onset_above_band_gap_eV": 0.21, "onset_of_direct_absorption_at_10_per_μm_eV": 3.16, "direct_absorption_at_589_nm_per_μm": 0, "efficiency_of_an_ideal_solar_cell_0.5_μm_thick_by_direct_absorption_percent": 3.1}, "structure": {"cell": {"a": 5.02, "b": 11.614, "c": 12.114, "alpha": 109.88, "beta": 100.35, "gamma": 101.22}, "sites": [["C", "2i", 0.0292, 0.0808, 0.4089], ["C", "2i", 0.0558, 0.1855, 0.2759], ["C", "2i", 0.0888, 0.7437, 0.6355], ["C", "2i", 0.1057, 0.813, 0.5475], ["C", "2i", 0.1205, 0.2061, 0.176], ["C", "2i", 0.126, 0.0861, 0.3043], ["C", "2i", 0.1727, 0.4246, 0.904], ["C", "2i", 0.216, 0.314, 0.9366], ["C", "2i", 0.2575, 0.1275, 0.1071], ["C", "2i", 0.2651, 0.0078, 0.2356], ["C", "2i", 0.2978, 0.4243, 0.8047], ["C", "2i", 0.3107, 0.5082, 0.7451], ["C", "2i", 0.3307, 0.0294, 0.1368], ["C", "2i", 0.382, 0.2479, 0.8512], ["C", "2i", 0.4198, 0.3232, 0.7732], ["C", "2i", 0.4273, 0.6106, 0.3771], ["C", "2i", 0.4424, 0.695, 0.3185], ["C", "2i", 0.45, 0.4902, 0.6542], ["H", "2i", -0.0054, 0.7509, 0.4531], ["H", "2i", 0.0307, 0.3569, 0.4124], ["H", "2i", 0.014, 0.2502, 0.9264], ["H", "2i", 0.0672, 0.2823, 0.152], ["H", "2i", 0.2149, 0.5859, 0.7708], ["H", "2i", 0.2699, 0.148, 0.7954], ["H", "2i", 0.298, 0.746, 0.6831], ["H", "2i", 0.322, 0.8525, 0.5479], ["H", "2i", 0.3069, 0.142, 0.0285], ["H", "2i", 0.3204, 0.9327, 0.2607], ["H", "2i", 0.3293, 0.3498, 0.0327], ["H", "2i", 0.3173, 0.6226, 0.4478], ["H", "2i", 0.3468, 0.7731, 0.3439], ["H", "2i", 0.4387, 0.9701, 0.0819], ["H", "2i", 0.4131, 0.7492, 0.0966], ["H", "2i", 0.4667, 0.5553, 0.6077], ["N", "2i", 0.052, 0.5098, 0.9537], ["N", "2i", 0.0558, 0.994, 0.4507]], "relaxed_in": "r²SCAN+rVV10", "starting_structure": "a measured one from the Crystallography Open Database"}, "ground_state": {"method": "r²SCAN+rVV10", "program": "dft", "energy_above_hull_meV_per_atom": 180, "magnetic_order": "none"}, "notes_on_the_results": {"notes": ["Every transition is moved up by 0.70 eV, which makes the least direct gap 3.09 eV, as in HSE06. The band gap in HSE06 is 2.88 eV, and without phonons nothing is absorbed between the two.", "The transition across r²SCAN+rVV10's least direct gap, at the zone-boundary point k = (0, 0.5, −0.5), is weak: its Kane energy 2|p|²/m is 0.68 eV, as a mean over polarisations. The first transition at that point whose mean Kane energy is 1 eV or more lies 0.32 eV higher. But absorption is strong just above that gap, so the transition across the least direct gap doesn't describe the edge.", "Some polarisation reaches 1 per μm at 3.09 eV, and at 3.25 eV all of them do, a spread of 0.16 eV. The first polarisation lies at 20° from c and the last at 53° from a, 89° apart.", "Up to 10 eV, the mean ε₂, smoothed by 0.1 eV, has peaks of 7.7 at 3.4 eV, 1.4 at 4.6 eV, 4.0 at 6.0 eV and 1.4 at 7.4 eV.", "Sunlight (AM1.5G) offers 2.5 mA/cm² above the band gap of 2.88 eV, of which a film 500 nm thick on a mirror, with no reflection at its front, absorbs 1.3 by direct transitions. With only the radiative loss of a perfect absorber with that gap, a film's efficiency would be 3.1%.", "The remaining notes are on the crystal's structure and ground state.", "Its volume ends 6% smaller than in the measured structure from which it began. The calculation leaves out thermal and zero-point expansion."]}, "run_times": {"this_property": ["HSE06 single point with band energies (72 atoms, 20 k-points, bands at 7 k-points): 55 s on 32 vCPUs (Intel Xeon).", "r²SCAN+rVV10 single point with independent-particle optics (72 atoms, 36 k-points, 18-point k-mesh for the optics, 259 bands, k·p interpolation between the k-points): 79 s on 16 vCPUs (Intel Xeon).", "r²SCAN+rVV10 single point with independent-particle optics (72 atoms, 36 k-points, 1 k-point for the optics, 91 empty bands): 60 s on 16 vCPUs (Intel Xeon).", "Together these used 66 vCPU-minutes."]}}